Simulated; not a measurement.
{"formula": "Mg2Co12P7", "space_group": "P-6", "property": "magnetic ground state among collinear orders", "method": {"name": "r²SCAN", "program": "dft", "known_error": "On metals of V to Ni other than oxides and halides in our tests, it told rightly whether a magnet has a net moment or is an antiferromagnet in 82 of 96, made strong magnets' net moments 14% too large on average, and gave moments to 13 of 22 that have no magnetic order. Its competing phases and elements may have used one too. Put on one zero, their energies agreed within 0.13 meV per atom in nine of ten, but about one magnetic run in fifty ended in another state."}, "notes": ["The moments are spins alone, and a site's is that within a sphere whose radius is about 0.4 of its atom's shortest bond.", "A label such as Co1 counts that element's sites, in the structure's order.", "The polarisation is averaged over about 0.1 eV.", "Moments that are too large can reverse the polarisation's sign, as they do in iron.", "In our tests r²SCAN made most magnetic metals' net moments too large, a few by over half. A weak moment can be several times too large, and even a large one may not be real."], "caution": "Some of these results are doubtful; see the notes after them.", "structure": {"cell": {"a": 8.862, "c": 3.467}, "sites": [["Mg", "1a", 0, 0, 0], ["Mg", "1d", "1/3", "2/3", 0.5], ["Co", "3j", 0.104, 0.396, 0], ["Co", "3j", 0.3924, 0.215, 0], ["Co", "3k", 0.0503, 0.7734, 0.5], ["Co", "3k", 0.5339, 0.0992, 0.5], ["P", "1e", "2/3", "1/3", 0], ["P", "3j", 0.079, 0.6271, 0], ["P", "3k", 0.2589, 0.0423, 0.5]], "relaxed_in": "r²SCAN", "starting_structure": "a measured one from the Crystallography Open Database"}, "values": {"magnetic_order": "ferromagnetic", "kind_of_order_is_decided_in_this_method": true, "net_moment_μB_per_formula_unit": 4.01, "magnetisation_T": 0.2, "site_moments_μB": {"Co1": 0.23, "Co2": 0.22, "Co3": 0.13, "Co4": 0.99, "P1": -0.03}, "spin_polarisation_at_fermi_level_percent": 26, "list_of_orders": [{"order": "parallel spins", "energy_meV_per_magnetic_atom": 0}, {"order": "spins opposed in none of the Co4–Co4 pairs at 3.12 Å, half at 3.47 Å and none at 5.75 Å", "energy_meV_per_magnetic_atom": 16.9}, {"order": "spins opposed in none of the Co4–Co4 pairs at 3.12 Å, all at 3.47 Å and none at 5.75 Å", "energy_meV_per_magnetic_atom": 20}]}, "ground_state": {"method": "r²SCAN", "program": "dft", "energy_above_hull_meV_per_atom": 0}, "notes_on_the_results": {"notes": ["By their coarse meshes of k-points, the list's energies can be several meV off.", "This is the lowest state found from ten collinear starts. The list's distances and energies, per magnetic atom, are from rougher runs with fewer k-points, on the structure relaxed from parallel spins. With the two compared states relaxed and with the full k-points, the best other state of short period lies 17.6 meV per magnetic atom higher. An order that turns over less often, as with two layers up and two down, lies closer to parallel spins, at +15.4 meV per magnetic atom with the full k-points, but isn't counted as the best other state. The list leaves out further states, from +23 up. The atoms that count as magnetic here are 1/4 of the Co."]}}